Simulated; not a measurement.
{"formula": "RbHg2O2", "space_group": "P-1", "property": "orbital make-up of the electronic states", "method": {"name": "r²SCAN, with Löwdin's projections of the states", "program": "our DFT code", "known_error": "In our tests on 61 crystals, our DFT code and VASP agreed within 0.05 eV on a centre and 1 point on a share nine times in ten, but another choice of orbitals often changes a share by 10 to 60% of itself, and typically moves a centre by 0.1 eV, or by 0.3 for an early metal's d and 0.7 for a metal's p."}, "notes": ["Our DFT code projects the states on free atoms' orbitals, made orthogonal by Löwdin's method, and our own script averages over energy, so counts and shares are approximate.", "A shell's centre is the mean energy of the middle 80% of its filled states, over all its element's atoms, and its marks are the means around their 10% and 90% points. Its count includes its share of the bonds, so a formally empty shell has one too.", "What a shell has below the lowest energy that is counted, as in the 2s bands of N, O and F, is left out, so its count can be short.", "Energies are from the valence-band top, and states are counted down to −12 eV, or −17 for Rb 4p and Hg 5d. A shell may have gaps between its marks, so its centre is a mean and needn't be a level. Weight in a distant band can pull a mark far out, and the centre too.", "The shares of the highest filled and the lowest empty state are means over any states that are degenerate with them. Those within 0.3 eV can differ, since a flatter band nearby can outweigh that state.", "These states are calculated without spin–orbit coupling, which would split Hg 5d and Rb 4p.", "The remaining notes are on the crystal's structure and ground state.", "The gap in r²SCAN is typically 20 to 30% too narrow, by our tests."], "caution": "Some of these results are doubtful; see the notes after them.", "values": {"filled_shells": {"Rb 4p": {"electrons_per_atom": 6.0, "centre_eV": -10.14, "lower_mark_eV": -10.4, "upper_mark_eV": -9.9}, "Hg 5d": {"electrons_per_atom": 9.8, "centre_eV": -6.17, "lower_mark_eV": -7.0, "upper_mark_eV": -4.8}, "O 2p": {"electrons_per_atom": 5.2, "centre_eV": -1.91, "lower_mark_eV": -5.7, "upper_mark_eV": -0.3}}, "shares_within_0.3_eV_of_the_valence_band_top_percent": {"O 2p": 80, "Hg 5d": 8, "the rest": 12}, "shares_within_0.3_eV_of_the_conduction_band_bottom_percent": {"O 2p": 25, "Hg 5d": 8, "the rest": 68}, "shares_of_the_highest_filled_state_percent": {"O 2p": 74, "Hg 5d": 8, "the rest": 19}, "shares_of_the_lowest_empty_state_percent": {"O 2p": 13, "Hg 5d": 4, "the rest": 83}}, "structure": {"cell": {"a": 5.976, "b": 6.11, "c": 7.064, "alpha": 71.61, "beta": 87.96, "gamma": 68.82}, "sites": [["Rb", "2i", 0.1914, 0.1647, 0.0635], ["Hg", "2i", 0.1478, 0.1947, 0.5464], ["Hg", "2i", 0.4121, 0.6273, 0.6222], ["O", "2i", 0.0379, 0.5365, 0.7041], ["O", "2i", 0.3291, 0.8884, 0.7835]], "relaxed_in": "r²SCAN", "starting_structure": "a calculated one from the Alexandria database"}, "ground_state": {"method": "r²SCAN", "program": "our DFT code", "energy_above_hull_meV_per_atom": 43, "magnetic_order": "none"}, "notes_on_the_results": {"notes": ["The highest energy at which Rb 4p holds most of the states is −9.76 eV, and the next band begins 2.15 eV above that.", "The rest of the states lies in shells that aren't named, such as most elements' outer s, or in no orbital, as between the atoms. At the conduction-band bottom it is so large that the named shells are a poor description. Most metals' empty p shells aren't projected on, so their neighbours' counts and shares take in part of that weight."]}, "run_times": {"this_property": ["Our DFT code, r²SCAN single point with density of states (10 atoms, 100 k-points, 990-point k-mesh for the density of states): 34 s on 16 vCPUs (Intel Xeon)."]}}